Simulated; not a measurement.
{"formula": "Ba2Se3S", "space_group": "P1", "property": "spontaneous polarisation and its reversal", "method": {"name": "r²SCAN+rVV10, with a search for a non-polar structure from which the Berry phase could be followed, at 0 K", "program": "The DFT code, with our own scripts for that search", "known_error": "The error of these figures isn't known, since our tests against measurement counted no such run."}, "notes": ["Of three far references that were found, DFT was given only the two that a learned potential, PET-OMat, chose after relaxing each itself. No value here is the potential's.", "References were sought only in the crystal's primitive cell. An antipolar order that needs a larger cell wasn't tried, and could lie far lower, even below the crystal.", "The search can miss a real ferroelectric, as in our tests it did NaNO₂, which reverses by turning its groups.", "The remaining notes are on the crystal's structure and ground state.", "The gap in r²SCAN+rVV10 is typically 20 to 30% too narrow, by our tests."], "caution": "Some of these results are doubtful; see the notes after them.", "structure": {"cell": {"a": 4.877, "b": 5.402, "c": 8.501, "alpha": 85.95, "beta": 73.9, "gamma": 63.67}, "sites": [["Ba", "1a", 0, 0, 0], ["Ba", "1a", 0.2397, 0.4988, 0.4918], ["Se", "1a", 0.6194, 0.0321, 0.7171], ["Se", "1a", 0.6194, 0.4638, 0.7746], ["Se", "1a", 0.839, 0.5493, 0.2227], ["S", "1a", 0.3908, 0.9561, 0.2679]], "relaxed_in": "r²SCAN+rVV10", "starting_structure": "a calculated one from the Open Quantum Materials Database"}, "values": {"spontaneous_polarisation_μC_per_cm2": null, "switching_barrier_upper_bound_meV_per_atom": null, "polar_well_depth_upper_bound_meV_per_atom": null, "ideal_switching_field_upper_bound_MV_per_cm": null}, "ground_state": {"method": "r²SCAN+rVV10", "program": "dft", "energy_above_hull_meV_per_atom": 24, "magnetic_order": "none"}, "notes_on_the_results": {"notes": ["This run failed a check, so its figures are only in these notes, as calculated, and aren't given as values. The non-polar structure that was found is so distant that, without a firm path to it, it says little of the polar well.", "No polarisation or barrier is given. The reference is a non-polar structure halfway to the reversed crystal, but it has no gap, or one under 0.15 eV, in r²SCAN+rVV10 (whose gaps are usually too narrow). Each atom is taken straight to a nearby place of its kind in the reversed copy, so routes on which a group turns far, and most on which layers slide, aren't tried.", "Relaxed with its symmetry held, the reference has space group P-1, and came out 59.5 meV per atom above the crystal.", "With its own axes and origin, it has a = 4.748 Å, b = 5.234 Å, c = 8.819 Å, alpha = 97.71°, beta = 96.69° and gamma = 116.83°, with Ba at 2i (0.3989, 0.4003, 0.7576), Se at 1a (0, 0, 0), Se at 2i (0.2662, 0.7979, 0.5251) and S at 1c (0, 0.5, 0).", "Another reference, in space group P2/m, lies 102 meV per atom above the crystal. It gives no polarisation, since it has no gap, or one under 0.15 eV, in r²SCAN+rVV10 (whose gaps are usually too narrow).", "The search found only far references, which take a large shear, or a shift of over 1.2 Å for some atom or 0.56 Å as a root mean square. A real crystal may well not switch by so long a route."]}, "run_times": {"this_property": ["The learned potential PET-OMat, screening of polarisation-switching paths (6 atoms, 3 paths): 12 s on 4 vCPUs (Intel Xeon).", "r²SCAN+rVV10 relaxation, 6 runs (6 atoms): from 11 s (60 k-points, 11 steps) to 34 s (480 k-points, 7 steps) on 16 vCPUs (AMD EPYC), summing to 2.0 min.", "r²SCAN+rVV10 single point (6 atoms, 550 k-points): 22 s on 16 vCPUs (Intel Xeon).", "Together these used 39 vCPU-minutes."]}}